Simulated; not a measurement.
{"formula": "Fe2Co3", "space_group": "I4/mmm", "property": "phonon spectrum", "method": {"name": "harmonic phonons by finite displacements in r²SCAN", "program": "The DFT code for the forces and phonopy 4.13 for the interpolation, with our own scripts for the force constants and sums", "known_error": "In our tests on crystals that r²SCAN makes magnetic metals, the highest optical frequency at Γ, without any longitudinal shift, was typically 4% from the measured one and at worst 19% (12 crystals), but it gave a stable ferromagnet (hcp Co) a large imaginary mode in two programs."}, "notes": ["The force constants are from frozen waves at 13 distinct wavevectors, on a superlattice that is at least 11 Å across.", "The electrons are smeared by 0.15 eV, which weakens any anomaly that comes from the Fermi surface.", "The sums over the modes are given whether or not the crystal survives to each temperature, and leave out anharmonicity, thermal expansion, the electrons' part and the spins' part.", "The k-points can move a metal's low modes far: in our tests a denser mesh raised one by half in one metal, and made a large imaginary one real in another.", "An instability that the Fermi surface causes between the calculated wavevectors could be missed, as could a weak one to a uniform strain.", "The Debye temperature is that of a Debye spectrum with the same mean frequency, and can lie far from the usual one, which rests on the sound waves.", "The dispersion's lines are in the reciprocal axes of the conventional cell, and run from Γ up to the wave that doubles the primitive cell. A point with * is interpolated, which is least sure for the lowest branches, and can make a real mode imaginary.", "Wavevectors q are in the reciprocal axes of the conventional cell.", "The remaining notes are on the crystal's structure and ground state.", "r²SCAN can give a metal moments that are too large, or that the real one lacks, and can choose the wrong order."], "structure": {"cell": {"a": 2.826, "c": 14.147}, "sites": [["Fe", "4e", 0, 0, 0.399], ["Co", "2a", 0, 0, 0], ["Co", "4e", 0, 0, 0.199]], "relaxed_in": "r²SCAN", "starting_structure": "a calculated one from the Alexandria database"}, "values": {"has_imaginary_modes": false, "highest_frequency_cm-1": 324, "optical_frequencies_at_gamma_cm-1": [179, 179, 184, 184, 247, 248, 255, 255, 268, 268, 298, 306], "frequencies_at_zone_boundary_cm-1": {"q = (0, 0, 1)": [98, 98, 98, 98, 139, 139, 228, 228, 244, 244, 267, 267, 268, 298, 324], "q = (1/2, 0, 1/2)": [182, 192, 194, 197, 200, 208, 212, 214, 216, 218, 273, 289, 303, 308, 315], "q = (1/2, 1/2, 0)": [185, 203, 203, 204, 223, 228, 229, 244, 253, 258, 265, 281, 296, 306, 310]}, "dispersion_cm-1": {"(ζ, 0, 0)": {"ζ = 0": [0, 0, 0, 179, 179, 184, 184, 247, 248, 255, 255, 268, 268, 298, 306], "ζ = 1/4*": [121, 122, 162, 169, 173, 181, 190, 241, 253, 259, 266, 284, 288, 290, 297], "ζ = 1/2": [183, 188, 195, 196, 206, 208, 209, 213, 217, 218, 273, 289, 303, 310, 314], "ζ = 3/4*": [112, 119, 143, 145, 216, 221, 223, 226, 228, 236, 259, 260, 299, 303, 308], "ζ = 1": [98, 98, 98, 98, 139, 139, 228, 228, 244, 244, 267, 267, 268, 298, 324]}, "(ζ, ζ, 0)": {"ζ = 0": [0, 0, 0, 179, 179, 184, 184, 247, 248, 255, 255, 268, 268, 298, 306], "ζ = 1/8*": [64, 85, 134, 168, 170, 190, 194, 250, 258, 261, 270, 272, 274, 288, 292], "ζ = 1/4": [122, 154, 179, 188, 210, 216, 235, 237, 250, 273, 274, 274, 281, 284, 287], "ζ = 3/8*": [168, 191, 202, 210, 224, 224, 233, 236, 249, 253, 276, 284, 289, 300, 300], "ζ = 1/2": [185, 203, 203, 204, 223, 228, 229, 244, 253, 258, 265, 281, 296, 306, 310]}, "(0, 0, ζ)": {"ζ = 0": [0, 0, 0, 179, 179, 184, 184, 247, 248, 255, 255, 268, 268, 298, 306], "ζ = 1/4*": [25, 25, 36, 163, 163, 198, 198, 225, 254, 254, 266, 268, 268, 290, 313], "ζ = 1/2": [50, 50, 71, 142, 142, 199, 213, 213, 251, 251, 268, 268, 274, 287, 320], "ζ = 3/4*": [74, 74, 106, 121, 121, 170, 223, 223, 247, 247, 268, 268, 270, 295, 324], "ζ = 1": [98, 98, 98, 98, 139, 139, 228, 228, 244, 244, 267, 267, 268, 298, 324]}}, "density_of_states": {"bin_width_cm-1": 20, "percent_of_modes": [0, 0, 0, 1, 1, 2, 2, 4, 6, 13, 14, 12, 12, 10, 15, 8, 0]}, "mean_frequency_cm-1": 230, "mean_frequency_by_element_cm-1": {"Fe": 237, "Co": 225}, "debye_temperature_of_the_mean_frequency_K": 441, "widest_gap_cm-1": 0, "zero_point_energy_meV_per_atom": 42.8, "vibrational_free_energy_meV_per_atom": {"50 K": 43, "100 K": 41, "200 K": 30, "298 K": 10, "600 K": -96, "1000 K": -293}, "vibrational_entropy_J_per_K_mol_atoms": {"50 K": 0.7, "100 K": 5.0, "200 K": 16.0, "298 K": 24.5, "600 K": 41.0, "1000 K": 53.5}, "isochoric_heat_capacity_J_per_K_mol_atoms": {"50 K": 2.4, "100 K": 11.0, "200 K": 19.8, "298 K": 22.4, "600 K": 24.3, "1000 K": 24.7}, "isochoric_specific_heat_at_298_K_J_per_g_K": 0.389, "mean_on_site_force_constant_N_per_m": {"Fe": 195, "Co": 186}, "rms_displacement_along_one_axis_at_298_K_Å": {"Fe": 0.059, "Co": 0.059}, "rms_displacement_along_one_axis_at_0_K_Å": {"Fe": 0.037, "Co": 0.037}, "rms_displacement_by_axis_at_298_K_Å": {"Fe": {"c": 0.059, "perpendicular to c": 0.058}, "Co": {"c": 0.058, "perpendicular to c": 0.06}}}, "ground_state": {"method": "r²SCAN", "program": "dft", "energy_above_hull_meV_per_atom": 0, "magnetic_order": "ferromagnetic"}, "notes_on_the_results": {"notes": ["The zone's boundary is listed only where a wave doubles the cell. The softest mode there has 50% of its kinetic energy on Co and 50% on Fe, and moves the atoms mostly perpendicular to c. Co moves furthest.", "The spectrum has no gap wider than 6 cm⁻¹.", "The forces are those of its calculated ferromagnetic order at 0 K."]}, "run_times": {"this_property": ["r²SCAN single point (5 atoms, 1,600 k-points, spin-polarised): 32 s on 4 vCPUs (Intel Xeon).", "r²SCAN single point, 55 runs (spin-polarised): from 41 s (5 atoms, 1,600 k-points) to 6.5 min (20 atoms, 400 k-points) on 16 vCPUs, summing to 2.9 h.", "phonopy, phonon spectrum and thermal properties from given force constants (5 atoms): 1 s on 4 vCPUs (Intel Xeon).", "phonopy, phonon density of states from given force constants (5 atoms): 1 s on 4 vCPUs (Intel Xeon).", "phonopy, phonon dispersion from given force constants (5 atoms): 1 s on 4 vCPUs (Intel Xeon).", "Together these used 47 vCPU-hours."]}}